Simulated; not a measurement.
{"formula": "Sr2PdZn2", "space_group": "C2/m", "property": "orbital make-up of the electronic states", "method": {"name": "r²SCAN, with Löwdin's projections of the states", "program": "our DFT code", "known_error": "In our tests on 61 crystals, our DFT code and VASP agreed within 0.05 eV on a centre and 1 point on a share nine times in ten, but another choice of orbitals often changes a share by 10 to 60% of itself, and typically moves a centre by 0.1 eV, or by 0.3 for an early metal's d and 0.7 for a metal's p."}, "notes": ["Our DFT code projects the states on free atoms' orbitals, made orthogonal by Löwdin's method, and our own script averages over energy, so counts and shares are approximate.", "A shell's centre is the mean energy of the middle 80% of its filled states, over all its element's atoms, and its marks are the means around their 10% and 90% points. Its count includes its share of the bonds, so a formally empty shell has one too.", "In our tests against measurement (in arXiv:1505.05245 and arXiv:2007.11150), r²SCAN put the d states of Zn and Cd 1.6 to 3.2 eV too high.", "Energies are from the Fermi level, and states are counted down to −12 eV, or −17 for Zn 3d. A shell may have gaps between its marks, so its centre is a mean and needn't be a level. Weight in a distant band can pull a mark far out, and the centre too.", "Densities of states are of both spins, and are converged to about 5%, except beside narrow peaks and in dips. Those at the Fermi level are averaged over about 0.1 eV, so beside a steep edge they take in its tail.", "The empty d shell of Sr is projected on for the shares, and not for the counts.", "The d shell of Sr is wide enough to take in part of the neighbours' states, so its weight at the Fermi level can be too high."], "caution": "Some of these results are doubtful; see the notes after them.", "values": {"filled_shells": {"Pd 4d": {"electrons_per_atom": 9.7, "centre_eV": -3.03, "lower_mark_eV": -4.0, "upper_mark_eV": -2.4}, "Zn 3d": {"electrons_per_atom": 10.0, "centre_eV": -7.36, "lower_mark_eV": -7.5, "upper_mark_eV": -7.2}}, "states_at_the_fermi_level_per_eV_per_atom": 0.59, "mean_states_per_eV_per_atom_in_ranges_from_the_fermi_level": {"−1.5 to 0 eV": 0.42, "−0.3 to 0 eV": 0.53, "0 to 0.3 eV": 0.66, "0 to 1.5 eV": 0.67}, "shares_at_the_fermi_level_percent": {"Sr 4d": 50, "Pd 4d": 4, "the rest": 45}, "states_at_the_fermi_level_per_eV_per_atom_of_its_element": {"Sr 4d": 0.74, "Pd 4d": 0.13, "Zn 3d": 0.006}}, "structure": {"cell": {"a": 11.403, "b": 4.429, "c": 11.43, "beta": 115.15}, "sites": [["Sr", "4i", 0.0005, 0, 0.3392], ["Sr", "4i", 0.1956, 0, 0.1199], ["Pd", "4i", 0.2936, 0, 0.6654], ["Zn", "4i", 0.315, 0, 0.4446], ["Zn", "4i", 0.4953, 0, 0.1148]], "relaxed_in": "r²SCAN", "starting_structure": "a calculated one from the Alexandria database"}, "ground_state": {"method": "r²SCAN", "program": "our DFT code", "energy_above_hull_meV_per_atom": 8, "magnetic_order": "none"}, "notes_on_the_results": {"notes": ["Within 1.5 eV of the Fermi level the density of states, per eV and atom and averaged over about 0.1 eV, is highest (0.86) at +0.90 eV. Within 1.5 eV of the Fermi level it is lowest (0.23) at the lower end of that range.", "The rest of the states lies in shells that aren't named, such as most elements' outer s, or in no orbital, as between the atoms. At the Fermi level it is so large that the named shells are a poor description. Most metals' empty p shells aren't projected on, so their neighbours' counts and shares take in part of that weight."]}, "run_times": {"this_property": ["Our DFT code, r²SCAN single point with density of states, 2 runs (10 atoms, 9×9×9 k-mesh, 16×16×16 k-mesh for the density of states): 2.0 to 2.1 min each on 16 vCPUs (AMD EPYC).", "Of these, the runs added for the analysis of the shells (methods run: r²SCAN) used 34 vCPU-minutes.", "Of these, the runs added for the analysis of the Fermi level (methods run: r²SCAN) used 32 vCPU-minutes.", "A calculation may also rest on runs that weren't added for it."]}}